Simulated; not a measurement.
{"step": "H in the O vacancy + H on a nearby anion → the vacancy + H₂, in a cell of charge +2", "site": "a vacancy of O", "place": "1.0 Å into the amorphous HfO₂ from interface 1, amorphous HfO₂ under amorphous SiO₂", "stack": "amorphous HfO₂ on amorphous SiO₂ (model 2)", "series": ["the reactions of one O vacancy (at O164, a vacancy of O) in a stack of amorphous HfO₂ on amorphous SiO₂ (model 2), by the reagent"], "model": "The clean cell has 225 atoms and is 11.0 × 11.0 Å in the plane. It repeats 12 Å of amorphous HfO₂ and 13 Å of amorphous SiO₂, with no vacuum. The periodic stack has 12 Å of amorphous HfO₂ and 13 Å of amorphous SiO₂, with two abrupt interfaces and no hydrogen. Both glasses were melted and quenched together, with walls to keep their cations from mixing, on the learned potential NEP89, and then annealed on the learned potential PET-MAD, while a restraint kept the layers from polarising along the normal. This one was chosen from 12 that r²SCAN relaxed, by their energies, gaps, built-in fields and odd coordinations. r²SCAN aged it by keeping whichever of 630 local disturbances lowered it, and relaxed its atoms and its period at a fixed area. It is one model of many possible local structures.", "method": "Plane-wave PAW DFT in our DFT code, with waves that fade out about a cutoff of 510 eV and end at 561, the one k-point (¼, ¼, ¼) and 0.01 eV of Gaussian smearing. A model of springs sketched routes for this step, with its possible partners and the sides from which they meet. A learned potential followed those, and proposed 4 routes. The meta-GGA r²SCAN took a single point at each one's top, and relaxed the ends of each, with all atoms free in a fixed lattice. It ran a climbing-image nudged elastic band of five inner images on 1 of them. The screened hybrid HSE06 then relaxed that route's ends and band again. The values in the double range-separated hybrid HISS are single points on HSE06's structures. A charge's periodic images are removed by this study's own solution of Komsa and Pasquarello's model for layered dielectrics. A band edge is the bulk's in the same functional, lined up by the potential in its layer. Every functional's start, top and end were solved with a search for lower electronic states. This is one step at one site of one model, and another mechanism can be lower. The energies have no vibrations, tunnelling or temperature.", "known_errors": "Against 10 measured activation energies of H₂'s reaction with dangling bonds and of the H's loss, with zero-point terms, HSE06 was 0.35 eV off on average (16% of their size). That missed our marks, but beat predicting no change between like cases. The others' mean misses were: HISS 0.36 eV (17%), r²SCAN 0.39 eV (18%). At the Si and Ge of a channel, its barriers counted from H₂ in the gas were on average 0.33 eV too low (21%), and its energies to free an H atom 0.48 eV too high (18%). Some of the measured barriers count from H₂ dissolved in the oxide, which could move that first error by 0.1 eV (6%) either way. Those are all in Si, SiGe, SiC or SiO₂, and no other material's, passivant's or step's energy was checked. In 162 cases drawn at random, a wider search from another seed found a top over 0.1 eV lower in r²SCAN for 11, by up to 1.05 eV (65% of its barrier). In 124 cases, VASP's r²SCAN barrier on the same structures differed by 0.01 eV on average (0.9%).", "notes": ["In r²SCAN another route's start, with the reactants placed otherwise, lies 0.62 eV under this one's, so the barrier from there is that much higher."], "conventions": "The reaction energy is the end's less the start's. Each is this route's own local minimum, with the reactants or the products side by side, and their lowest form can lie well under it. Atoms keep their numbers in the clean stack, but for added ones and the site's own H, which follow those, and z runs across the layers. Each near atom is given in one periodic image, so a bond may cross the cell's edge. An IAO charge is an atom's charge in our DFT code's intrinsic atomic orbitals. This thin cell's gap is wider than the bulk's, so it can hold a carrier on atoms that it would leave in a thick layer.", "bonds_in_HSE06": {"broken": ["Hf7–H226", "Hf15–H226", "O216–H227"], "formed": ["H226–H227"]}, "barrier_eV": {"HSE06": 0.79, "HISS": 0.91, "r²SCAN": 0.63}, "reverse_barrier_eV": {"HSE06": 0.16, "HISS": 0.22, "r²SCAN": 0.12}, "reaction_energy_eV": {"HSE06": 0.63, "HISS": 0.69, "r²SCAN": 0.51}, "agreement_of_the_functionals": {"spread_of_the_barrier": "0.28 eV, or 35% of HSE06's barrier", "all_give_the_reaction_energy_one_sign": true}, "paths": {"HSE06": {"distance_along_it_angstrom": [0.0, 0.46, 0.92, 1.47, 1.9, 2.37, 2.9], "uncorrected_energy_eV": [0.0, 0.03, 0.1, 0.34, 0.79, 0.68, 0.65], "lengths_angstrom": {"Hf7–H226": [2.11, 2.18, 2.34, 2.66, 2.82, 2.7, 2.82], "Hf8–H226": [2.15, 2.14, 2.13, 2.12, 2.21, 2.31, 2.26], "Hf15–H226": [2.26, 2.25, 2.23, 2.34, 2.5, 2.76, 3.16], "O176–H227": [1.71, 1.86, 2.12, 2.28, 2.26, 2.26, 2.21], "O216–H227": [0.97, 0.97, 0.97, 1.01, 1.39, 1.8, 1.99], "H226–H227": [2.5, 2.27, 1.9, 1.37, 0.9, 0.77, 0.76]}}, "r²SCAN": {"distance_along_it_angstrom": [0.0, 0.47, 0.93, 1.36, 1.78, 2.21, 2.61], "uncorrected_energy_eV": [0.0, 0.02, 0.09, 0.28, 0.64, 0.56, 0.53], "lengths_angstrom": {"Hf7–H226": [2.14, 2.21, 2.4, 2.64, 2.78, 2.69, 2.71], "Hf8–H226": [2.14, 2.13, 2.12, 2.13, 2.21, 2.27, 2.27], "Hf15–H226": [2.26, 2.24, 2.24, 2.32, 2.48, 2.71, 3.01], "O176–H227": [1.77, 1.98, 2.18, 2.28, 2.27, 2.29, 2.26], "O216–H227": [0.97, 0.97, 0.97, 1.02, 1.4, 1.79, 1.96], "H226–H227": [2.42, 2.16, 1.78, 1.35, 0.9, 0.78, 0.76]}}}, "hydrogen's_vibrations_in_r²SCAN": {"moving_atoms_with_all_others_held": ["H226", "H227"], "harmonic_modes_per_cm": {"start": [585, 736, 1012, 1077, 1306, 3423], "top": ["271i", 504, 985, 1274, 1393, 2197], "end": [359, 441, 623, 817, 981, 4033]}, "zero_point_energy_to_add_eV": {"barrier": {"H": -0.111, "D": -0.078}, "reverse_barrier": {"H": -0.056, "D": -0.04}, "reaction_energy": {"H": -0.055, "D": -0.039}}}, "rates": {"about": "Estimates as (kT/h) exp(−barrier/kT), with any zero-point term above, and with no entropy or tunnelling. They are for atoms that already lie as at that end, so the supply of a reactant isn't in them. A barrier under 0.15 eV has none, nor has a path with no top between its ends, or an end that is held or that lies over a dip. The isotope ratio is from the harmonic partition functions of the modes above. An error of 0.1 eV is a factor of 18 at 125 °C, and of 6 at 400 °C.", "forward at 125 °C": {"log10_per_second": {"HSE06": 4.3, "HISS": 2.8, "r²SCAN": 6.3}, "spread_in_decades": 3.5, "rate_over_that_with_D_for_every_moving_H": 2.8}, "forward at 400 °C": {"log10_per_second": {"HSE06": 8.1, "HISS": 7.2, "r²SCAN": 9.3}, "spread_in_decades": 2.1, "rate_over_that_with_D_for_every_moving_H": 2.0}, "reverse at 125 °C": {"log10_per_second": {"HISS": 10.8}, "rate_over_that_with_D_for_every_moving_H": 2.3}, "reverse at 400 °C": {"log10_per_second": {"HISS": 11.9}, "rate_over_that_with_D_for_every_moving_H": 2.0}}, "electrons_in_HSE06": {"gap of amorphous HfO₂, eV": 5.55, "start": {"iao_charges": {"H226": -0.34, "H227": 0.38, "Hf15": 1.53, "Hf8": 1.58, "Hf7": 1.62, "O176": -0.82}, "localised orbitals over the valence edge of amorphous HfO₂": [{"eV": 5.11, "spin": "both", "filling": 0.0, "largest_shares": {"Hf15": 0.1, "Hf31": 0.07, "Hf7": 0.07, "H226": 0.06}}]}, "top": {"iao_charges": {"H226": -0.19, "H227": 0.2, "Hf15": 1.56, "Hf8": 1.57, "Hf7": 1.65, "O176": -0.81}, "localised orbitals over the valence edge of amorphous HfO₂": [{"eV": 4.82, "spin": "both", "filling": 0.0, "largest_shares": {"H226": 0.15, "Hf7": 0.15, "Hf8": 0.14, "H227": 0.07}}]}, "end": {"iao_charges": {"H226": 0.0, "H227": 0.07, "Hf15": 1.57, "Hf8": 1.58, "Hf7": 1.65, "O176": -0.8}, "localised orbitals over the valence edge of amorphous HfO₂": [{"eV": 5.01, "spin": "both", "filling": 0.0, "largest_shares": {"Hf7": 0.2, "H226": 0.12, "Hf8": 0.11, "O200": 0.07}}]}}, "ends_in_HSE06": {"start": [{"atom": "H226", "bonds_angstrom": {"Hf7": 2.114, "Hf8": 2.153, "Hf15": 2.259}, "bond_angles_degrees": [103.5, 106.6, 141.3]}, {"atom": "H227", "bonds_angstrom": {"O216": 0.974}}, {"atom": "Hf15", "bonds_angstrom": {"O167": 2.035, "O176": 2.036, "O63": 2.037, "O200": 2.081, "O118": 2.084, "H226": 2.259}}, {"atom": "Hf8", "bonds_angstrom": {"O203": 2.007, "O110": 2.011, "O207": 2.034, "O176": 2.131, "H226": 2.153, "O224": 2.168}}, {"atom": "Hf7", "bonds_angstrom": {"O168": 1.994, "O200": 2.047, "H226": 2.114, "O107": 2.187, "O104": 2.196, "O211": 2.203, "O52": 2.471}}, {"atom": "O176", "bonds_angstrom": {"Hf15": 2.036, "Hf8": 2.131, "Hf21": 2.506}, "bond_angles_degrees": [112.5, 119.4, 124.4]}], "end": [{"atom": "H226", "bonds_angstrom": {"H227": 0.76, "Hf8": 2.256}, "bond_angles_degrees": [80.9]}, {"atom": "H227", "bonds_angstrom": {"H226": 0.76}}, {"atom": "Hf15", "bonds_angstrom": {"O176": 1.994, "O167": 2.008, "O63": 2.042, "O200": 2.074, "O118": 2.085}}, {"atom": "Hf8", "bonds_angstrom": {"O203": 1.982, "O207": 1.991, "O110": 2.025, "O176": 2.079, "O224": 2.19, "H226": 2.256}}, {"atom": "Hf7", "bonds_angstrom": {"O168": 1.932, "O200": 1.981, "O211": 2.173, "O104": 2.189, "O107": 2.189, "O52": 2.497}}, {"atom": "O176", "bonds_angstrom": {"Hf15": 1.994, "Hf8": 2.079, "Hf24": 2.69, "Hf21": 2.763}, "bond_angles_degrees": [86.6, 92.9, 106.2, 113.5, 122.9, 126.6]}]}, "near_atoms_in_HSE06_angstrom": {"start": {"H227": [0.52, -0.67, -0.2], "H226": [-0.65, 1.52, -0.52], "O216": [0.69, -1.54, 0.19], "O176": [1.13, 0.27, -1.49], "Si151": [-0.5, -2.0, 1.28], "Hf8": [1.44, 1.94, -0.2], "O87": [-0.94, -0.67, 2.05], "Hf15": [-0.67, 0.33, -2.44], "O118": [-1.51, -1.52, -1.97], "O203": [2.66, 0.87, 0.96], "Hf21": [2.47, -1.82, -1.13], "O52": [-1.74, 1.79, 1.9], "O211": [-3.1, 0.34, 0.16], "O110": [0.63, 2.87, 1.39], "O82": [-1.69, -2.73, 0.47], "O200": [-2.33, 1.56, -2.19], "Si144": [-1.85, 0.43, 2.8], "Hf7": [-2.56, 2.42, -0.35], "Si150": [-0.8, 3.15, 2.03], "O180": [1.49, -2.51, -2.76], "O224": [0.83, 3.64, -1.41], "O207": [3.09, 2.2, -1.36], "O63": [-0.23, 1.96, -3.58], "O167": [-0.3, -0.88, -4.03], "O162": [3.77, -0.63, -2.11], "O107": [-1.76, 3.96, 0.98], "Hf24": [3.38, 1.17, -3.09], "O85": [2.45, 0.08, -4.49], "O168": [-4.44, 2.34, -1.0], "O104": [-2.37, 4.36, -1.34], "O92": [-2.99, 0.75, -4.51]}, "top, those over 0.1 Å from the start": {"H227": [0.0, 0.0, 0.0], "H226": [-0.41, 0.8, -0.09], "O216": [0.57, -1.26, 0.11], "O176": [1.27, 0.5, -1.8], "Si151": [-0.48, -1.93, 1.21], "O87": [-1.0, -0.71, 2.13], "Hf15": [-0.61, 0.27, -2.53], "Hf21": [2.32, -1.74, -0.98], "O110": [0.55, 2.85, 1.31], "O200": [-2.2, 1.53, -2.0], "Hf7": [-2.69, 2.44, -0.3], "O63": [-0.29, 1.93, -3.66], "O162": [3.7, -0.7, -2.05], "Hf24": [3.28, 1.11, -3.02]}, "end, those over 0.1 Å from the start": {"H227": [-0.14, 0.39, 0.14], "H226": [-0.46, 1.0, 0.46], "O216": [0.62, -1.45, 0.09], "O176": [1.06, 0.56, -1.71], "Si151": [-0.46, -1.96, 1.18], "Hf15": [-0.7, 0.28, -2.61], "O118": [-1.56, -1.54, -2.06], "Hf21": [2.3, -1.8, -0.96], "O211": [-3.17, 0.42, 0.24], "O110": [0.52, 2.9, 1.29], "O200": [-2.2, 1.55, -1.94], "Hf7": [-2.74, 2.48, -0.28], "O63": [-0.31, 1.95, -3.71], "O167": [-0.29, -0.94, -4.15], "O162": [3.65, -0.67, -2.07], "O107": [-1.88, 4.0, 1.04], "O92": [-2.9, 0.7, -4.38]}}, "run_times": ["r²SCAN relaxation in our DFT code (225 atoms): 92 s on 16 vCPUs (AMD EPYC).", "r²SCAN single point with a search for lower states in our DFT code, 4 runs (225 to 226 atoms): 206 to 529 s each on 16 vCPUs (AMD EPYC, Intel Xeon).", "sketches of the reaction's routes from a model of springs: 3 s on 2 vCPUs (AMD EPYC).", "searches for saddles and their ends with a learned potential, and not DFT (226 atoms): 61 s on one shared H100.", "r²SCAN single point in our DFT code, 4 runs (226 atoms): 60 to 100 s each on 16 vCPUs (AMD EPYC, Intel Xeon).", "r²SCAN relaxation of a reaction's end in our DFT code, 8 runs (226 atoms): 127 to 437 s each on 16 vCPUs (AMD EPYC, Intel Xeon).", "r²SCAN elastic band in our DFT code (226 atoms): 985 s on 16 vCPUs (AMD EPYC).", "HSE06 relaxation in our DFT code (225 atoms): 489 s on 16 vCPUs (AMD EPYC).", "HSE06 single point with a search for lower states in our DFT code (225 atoms): 54 s on one H200.", "HSE06 relaxation of a reaction's end in our DFT code, 2 runs (226 atoms): 784 to 788 s each on 16 vCPUs (Intel Xeon).", "HSE06 elastic band in our DFT code (226 atoms): 2,637 s on 32 vCPUs (AMD EPYC).", "HSE06 single point with a search for lower states in our DFT code, 3 runs (226 atoms): 1,055 to 1,448 s each on 32 vCPUs (AMD EPYC, Intel Xeon).", "HISS single point with a search for lower states in our DFT code, 3 runs (226 atoms): 1,069 to 1,457 s each on 32 vCPUs (AMD EPYC).", "HISS single point with a search for lower states in our DFT code (225 atoms): 68 s on one H200.", "r²SCAN displacements of hydrogen in our DFT code, 3 runs (226 atoms): 343 to 950 s each on 16 vCPUs (AMD EPYC, Intel Xeon)."]}